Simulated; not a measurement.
{"formula": "KUTiTe5", "space_group": "Pmma", "property": "band gap", "method": {"name": "HSE06, without phonons or spin–orbit coupling", "program": "dft", "known_error": "In our tests HSE06 left no gap in two magnets that are measured to have one of about 1 eV or more."}, "notes": ["The calculation keeps the crystal's symmetry, so it could miss a gap that needs orbitals or charges to order, or atoms to pair.", "The remaining notes are on the crystal's structure and ground state.", "A partly filled 5f shell has several states in r²SCAN, and a calculation can end in one that is up to 0.1 eV per atom above the lowest, with another gap and another ranking of the magnetic orders. In our tests, r²SCAN's volumes for metals with moments on uranium ran from 4% too small to 7% too large.", "DFT can miss strong correlation in the 5f bands of uranium, so the real states at the Fermi level may be quite different.", "r²SCAN+rVV10 can give a metal moments that are too large, or that the real one lacks, and can choose the wrong order."], "caution": "The crystal's structure or ground state is in some doubt; see the notes after the results.", "values": {"band_gap_eV": 0.0}, "structure": {"cell": {"a": 6.118, "b": 8.176, "c": 10.306}, "sites": [["K", "2e", 0.25, 0, 0.2223], ["U", "2f", 0.25, 0.5, 0.6699], ["Ti", "2b", 0, 0.5, 0], ["Te", "2f", 0.25, 0.5, 0.2243], ["Te", "4h", 0, 0.2401, 0.5], ["Te", "4k", 0.25, 0.2484, 0.8923]], "relaxed_in": "r²SCAN+rVV10", "starting_structure": "a calculated one, made by putting other elements into a structure from the Materials Project or the Crystallography Open Database and relaxing it with the learned potential PET-OMat"}, "ground_state": {"method": "r²SCAN+rVV10", "program": "dft", "energy_above_hull_meV_per_atom": 21, "band_gap_eV": 0.0, "band_gap_with_spin_orbit_eV": 0.0, "magnetic_order": "antiferromagnetic", "kind_of_order_is_decided_in_this_method": false}, "notes_on_the_results": {"notes": ["The remaining notes are on the crystal's structure and ground state.", "The ground state's moments on uranium are the spins alone, without the orbital moments that spin–orbit coupling brings. The real moments on uranium, and their order, may be quite different, and in many such metals they vanish.", "The magnetic order is undecided, since the lowest states are too close to rank with confidence."]}, "run_times": {"this_property": ["HSE06 single point with band energies, 3 runs (32 atoms, 6 k-points, bands at 11 k-points, spin-polarised): 24 to 69 min each on 32 vCPUs, summing to 2.0 h.", "PBEsol+U single point, 7 runs (32 atoms, 4 k-points, spin-polarised): 77 s to 3.1 min each on 4 vCPUs (Intel Xeon), summing to 14 min.", "PBEsol+U single point, 2 runs (32 atoms, 4 k-points, spin-polarised): 5.7 to 7.1 min each on 16 vCPUs (Intel Xeon).", "PBEsol+U search for the lowest filling of the orbitals (32 atoms, 4 k-points, spin-polarised, light settings): 21 min on 16 vCPUs (Intel Xeon).", "HSE06 single point with band energies, with its SCF unconverged, 2 runs (32 atoms, 6 k-points, bands at 11 k-points, spin-polarised): 2.7 to 4.5 min each on 32 vCPUs (AMD EPYC).", "Together these used 78 vCPU-hours."]}}